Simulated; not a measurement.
{"film": "amorphous InGaZnO₄", "defect": "none", "method": "Plane-wave PAW DFT in VASP 6.6.1, with the potentials In_d, Ga_d_GW, Zn, O and H, at 450 eV, in a periodic amorphous cell of about 72 metal atoms, made self-consistent at the one k-point (¼, ¼, ¼). Each run begins with a rough one in PBEsol, which in a charged cell gives a BRMIX warning, as it starts from neutral atoms. Every run is a single point at a structure that r²SCAN relaxed in our DFT code, in a cell that a learned potential had quenched. r²SCAN and LAK are meta-GGAs, and HSE06 is a screened hybrid. A shift is a core electron's binding energy, as XPS sees it, less its element's mean in the perfect cell. An initial-state shift has no hole, and is that of the depth of r²SCAN's 1s level, for the metals too. A shift with the hole comes from the cost in total energy of taking an electron from one atom's O 1s, In 3d, Ga 2p or Zn 2p shell and out of the cell, while the valence electrons relax, without spin, and the atoms and the other core electrons are held. That cost less the 1s level's depth is set against its mean over eight O, or two atoms of that metal, drawn at random from the perfect cell, and the difference is added to the initial-state shift. So a cell's drawn atoms of one element have the same mean shift in every method, and the methods' agreement on the metals is partly by construction. The crystals were relaxed in r²SCAN in VASP, and then run likewise. In, Ga and Zn count as bonded to O within 2.65, 2.35 and 2.5 Å, and to H within 2.45, 2.2 and 2.25, and H to O within 1.3.", "film's_making": "The film is modelled by 8 cubic, periodic and stoichiometric cells of 168 atoms, with no surface and no hydrogen of their own. A learned potential cooled each from a melt, at 10 K/ps from 1,900 to 700 K, at no pressure. r²SCAN relaxed the cells to zero pressure, though a cube keeps a shear stress of about 1 GPa, and aged them: it put a vacancy (neutral, and +2) or a proton at each O, or a hydride beside each metal atom, relaxed, undid that and relaxed again, and kept any form that was over 0.04 eV lower with no O–O or metal–metal bond. A wider search can still find lower ones. A sputtered or ALD film isn't made so, and its structure may differ.", "known_errors": "An initial-state shift can have the wrong sign beside a defect: in our first 450 or so defects, r²SCAN's hole added 0.4 to 1.0 eV at a hydroxyl, and took 0.3 to 1.0 eV from a metal with trapped electrons, 0.2 ± 0.1 from a hydride's metal and 0.1 ± 0.2 from an O beside a vacancy. Beside a charged defect that was alone, with no free carriers, the shifts would be roughly 0.2 eV higher for each positive charge and lower for each negative one, which can be 100% of them, and that isn't added. The few drawn atoms leave the zero of the shifts with a hole unsure by about 0.04 eV, or 8% of a shift of 0.5 eV. In five defects' cells, a cutoff of 600 eV or four k-points moved r²SCAN's shifts by at most 0.01 eV, or 2% of their mean size. Between gases, such shifts were within about 5% of those of PySCF with all electrons, though each metal had only two or three gases. No larger cell was tried, and no second code has repeated a film.", "lab_check": "Against hydroxyls' measured O 1s shifts in eight crystalline hydroxides and oxyhydroxides, r²SCAN's were 14% (0.16 eV) off on average, mostly too small, which passes our bar of 25%. LAK's and HSE06's were 12% off. In amorphous InGaZnO₄, ZnGa₂O₄ and ZnAl₂O₄, seven separations of O 1s from a metal's line, less the same in that metal's own oxide, were 92% (0.23 eV) off in r²SCAN, which misses that bar, though the sources themselves scatter by 0.1 to 0.3 eV. The shifts of metal–metal bonds in GaSe and InSe had the right sign and were 33% too small, but are too few for a test. No shift at a vacancy or a hydride was checked.", "series": "XPS shifts: perfect cells of amorphous InGaZnO₄", "cell": {"name": "cell 8", "atoms": "In24 Ga24 Zn24 O96", "side_Å": 12.92, "film's_density_g/cm³": 5.84}, "atoms": [{"line": "In 3d of atom 4", "neighbours": "O at 2.12, 2.17, 2.17, 2.22, 2.26 and 2.27 Å; nearest metal Ga at 2.97 Å", "initial-state_shift_in_r²SCAN_eV": 0.3, "shift_with_the_hole_eV": {"r²SCAN": 0.3, "LAK": 0.31, "HSE06": 0.31}}, {"line": "In 3d of atom 5", "neighbours": "O at 2.11, 2.15, 2.17, 2.22, 2.27 and 2.29 Å; nearest metal In at 3.06 Å", "initial-state_shift_in_r²SCAN_eV": -0.12, "shift_with_the_hole_eV": {"r²SCAN": -0.12, "LAK": -0.13, "HSE06": -0.13}}, {"line": "Ga 2p of atom 29", "neighbours": "O at 1.77, 1.87, 1.89 and 1.89 Å; nearest metal Ga at 2.78 Å", "initial-state_shift_in_r²SCAN_eV": 0.24, "shift_with_the_hole_eV": {"r²SCAN": 0.27, "LAK": 0.24, "HSE06": 0.27}}, {"line": "Ga 2p of atom 31", "neighbours": "O at 1.86, 1.91, 1.93, 1.95 and 2.17 Å; nearest metal Ga at 2.76 Å", "initial-state_shift_in_r²SCAN_eV": 0.29, "shift_with_the_hole_eV": {"r²SCAN": 0.27, "LAK": 0.3, "HSE06": 0.26}}, {"line": "Zn 2p of atom 50", "neighbours": "O at 1.87, 1.92, 1.94 and 2.13 Å; nearest metal Zn at 3.05 Å", "initial-state_shift_in_r²SCAN_eV": -0.43, "shift_with_the_hole_eV": {"r²SCAN": -0.47, "LAK": -0.5, "HSE06": -0.47}}, {"line": "Zn 2p of atom 53", "neighbours": "O at 1.93, 2.06, 2.07, 2.17 and 2.22 Å; nearest metal Zn at 2.66 Å", "initial-state_shift_in_r²SCAN_eV": -0.02, "shift_with_the_hole_eV": {"r²SCAN": 0.01, "LAK": 0.05, "HSE06": 0.02}}, {"line": "O 1s of atom 86", "neighbours_(and_how_many_O_each_metal_has)": "Ga at 1.85 Å (4 O), Zn at 1.94 Å (4 O), Ga at 1.95 Å (5 O)", "initial-state_shift_in_r²SCAN_eV": -0.59, "shift_with_the_hole_eV": {"r²SCAN": -0.45, "LAK": -0.45, "HSE06": -0.49}}, {"line": "O 1s of atom 105", "neighbours_(and_how_many_O_each_metal_has)": "Ga at 1.92 Å (5 O), Zn at 1.97 Å (4 O), Zn at 2.06 Å (5 O), In at 2.18 Å (5 O)", "initial-state_shift_in_r²SCAN_eV": 0.16, "shift_with_the_hole_eV": {"r²SCAN": 0.08, "LAK": 0.06, "HSE06": 0.05}}, {"line": "O 1s of atom 118", "neighbours_(and_how_many_O_each_metal_has)": "Ga at 1.90 Å (5 O), Ga at 1.91 Å (5 O), In at 2.16 Å (6 O), In at 2.26 Å (6 O)", "initial-state_shift_in_r²SCAN_eV": -0.02, "shift_with_the_hole_eV": {"r²SCAN": 0.03, "LAK": 0.03, "HSE06": 0.03}}, {"line": "O 1s of atom 120", "neighbours_(and_how_many_O_each_metal_has)": "Ga at 1.81 Å (4 O), In at 2.06 Å (6 O), In at 2.10 Å (5 O)", "initial-state_shift_in_r²SCAN_eV": -0.35, "shift_with_the_hole_eV": {"r²SCAN": -0.27, "LAK": -0.27, "HSE06": -0.26}}, {"line": "O 1s of atom 132", "neighbours_(and_how_many_O_each_metal_has)": "Ga at 1.88 Å (4 O), Ga at 1.95 Å (5 O), Zn at 2.03 Å (4 O), In at 2.14 Å (5 O)", "initial-state_shift_in_r²SCAN_eV": 0.99, "shift_with_the_hole_eV": {"r²SCAN": 1.08, "LAK": 1.1, "HSE06": 1.12}}, {"line": "O 1s of atom 133", "neighbours_(and_how_many_O_each_metal_has)": "Ga at 1.87 Å (4 O), Zn at 1.92 Å (3 O), Zn at 2.08 Å (4 O), Zn at 2.19 Å (5 O)", "initial-state_shift_in_r²SCAN_eV": 0.47, "shift_with_the_hole_eV": {"r²SCAN": 0.36, "LAK": 0.34, "HSE06": 0.35}}, {"line": "O 1s of atom 155", "neighbours_(and_how_many_O_each_metal_has)": "In at 2.06 Å (4 O), Zn at 2.16 Å (5 O), In at 2.21 Å (6 O), In at 2.24 Å (6 O)", "initial-state_shift_in_r²SCAN_eV": -0.17, "shift_with_the_hole_eV": {"r²SCAN": -0.49, "LAK": -0.5, "HSE06": -0.48}}, {"line": "O 1s of atom 163", "neighbours_(and_how_many_O_each_metal_has)": "Ga at 1.84 Å (4 O), Ga at 1.85 Å (4 O), In at 2.21 Å (6 O)", "initial-state_shift_in_r²SCAN_eV": 0.3, "shift_with_the_hole_eV": {"r²SCAN": 0.45, "LAK": 0.48, "HSE06": 0.46}}], "initial-state_shifts_of_all_its_atoms_in_r²SCAN_eV": {"In": {"atoms": 24, "standard_deviation": 0.25, "least": -0.56, "most": 0.41, "mean_by_neighbours,_where_three_or_more_have_them": {"the 8 with 5 O": 0.11, "the 15 with 6 O": -0.05}}, "Ga": {"atoms": 24, "standard_deviation": 0.28, "least": -0.55, "most": 0.49, "mean_by_neighbours,_where_three_or_more_have_them": {"the 19 with 4 O": -0.05, "the 5 with 5 O": 0.19}}, "Zn": {"atoms": 24, "standard_deviation": 0.33, "least": -0.6, "most": 0.9, "mean_by_neighbours,_where_three_or_more_have_them": {"the 19 with 4 O": -0.02, "the 4 with 5 O": -0.11}}, "O": {"atoms": 96, "standard_deviation": 0.37, "least": -1.04, "most": 0.99, "mean_by_neighbours,_where_three_or_more_have_them": {"the 10 with Ga2Zn": 0.11, "the 4 with GaZn2": -0.51, "the 3 with GaZn3": 0.42, "the 12 with In2Ga": -0.27, "the 4 with In2Ga2": 0.21, "the 3 with In2GaZn": 0.33, "the 5 with In2Zn2": -0.07, "the 4 with In3Ga": 0.1, "the 5 with In3Zn": -0.04, "the 4 with In4": 0.0, "the 7 with InGa2": 0.13, "the 5 with InGa2Zn": 0.59, "the 10 with InGaZn": -0.12, "the 7 with InGaZn2": 0.17, "the 4 with InZn3": -0.11}}}, "mean_binding_energy_of_O_1s_less_a_metal_line's,_less_the_same_in_its_crystalline_oxide_eV": {"In 3d, against In₂O₃": {"r²SCAN": 0.19, "LAK": 0.16, "HSE06": 0.19}, "Ga 2p, against β-Ga₂O₃": {"r²SCAN": -0.17, "LAK": -0.18, "HSE06": -0.16}, "Zn 2p, against ZnO": {"r²SCAN": -0.26, "LAK": -0.23, "HSE06": -0.19}}, "mean_seconds_for_one_hole_on_16_vCPUs,_with_the_last_two_starting_from_r²SCAN's_orbitals": {"the start in PBEsol": 274, "r²SCAN": 497, "LAK": 569, "HSE06": 2858}, "run_times": ["r²SCAN ground state, with core levels and field gradients, in VASP (168 atoms): 492 s on 16 vCPUs (AMD EPYC).", "single points with a core hole in r²SCAN, then LAK, then HSE06, in VASP, 14 runs (168 atoms): 2,364 to 4,871 s each on 16 vCPUs (AMD EPYC, Intel Xeon).", "LAK ground state, with core levels and field gradients, in VASP (168 atoms): 1,145 s on 16 vCPUs (AMD EPYC).", "HSE06 ground state, with core levels and field gradients, in VASP (168 atoms): 3,728 s on 16 vCPUs (AMD EPYC)."]}